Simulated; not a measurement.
{"formula": "Mg2Pd2Au3", "space_group": "C2/m", "property": "plasma frequency and Fermi velocity", "method": {"name": "r²SCAN", "program": "The DFT code and BoltzTraP2 26.3.1", "known_error": "In our tests on 28 metals, its plasma frequencies missed the measured ones by 13% in the median and were mostly too high, most of all in the magnets Fe and FeSn, at 1.7 and 2.6 times the measured."}, "notes": ["BoltzTraP2 interpolated the bands from 1326 irreducible k-points. The sums over the Fermi surface are at 300 K, without spin–orbit coupling. The plasma frequency is Drude's, unscreened. All electrons are taken to have one mean free path λ, which isn't calculated. Correlations that make electrons heavier are left out."], "structure": {"cell": {"a": 8.955, "b": 4.015, "c": 6.513, "beta": 98.94}, "sites": [["Mg", "4i", 0.4197, 0, 0.2673], ["Pd", "4i", 0.2843, 0, 0.8551], ["Au", "2a", 0, 0, 0], ["Au", "4i", 0.1389, 0, 0.4249]], "relaxed_in": "r²SCAN", "starting_structure": "a calculated one from the Alexandria database"}, "values": {"plasma_frequency_eV": 6.15, "rms_fermi_velocity_1e5_m_per_s": 8.87, "resistivity_times_mean_free_path_1e-16_ohm_m2": 11.9, "lowest_plasma_frequency_eV": 5.64, "highest_plasma_frequency_eV": 6.85, "resistivity_times_mean_free_path_along_best_axis_1e-16_ohm_m2": 9.84, "resistivity_times_mean_free_path_along_worst_axis_1e-16_ohm_m2": 13.9}, "ground_state": {"method": "r²SCAN", "program": "dft", "energy_above_hull_meV_per_atom": 55, "magnetic_order": "none"}, "notes_on_the_results": {"notes": ["The plasma frequency is 6.85 eV at 9° from [101], 5.90 at 21° from c and 5.64 along b, with a root mean square of 6.15. On their own k-mesh, these sums have 0.30 states per eV and atom at the Fermi level.", "The resistivity times λ is 9.84 × 10⁻¹⁶ Ω m² at 9° from [101], 12.8 at 21° from c and 13.9 along b, with a harmonic mean of 11.9."]}, "run_times": {"this_property": ["r²SCAN single point with band energies, 5 runs (7 atoms, 400 k-points): from 9 s (bands at 513 k-points) to 17 s (bands at 1,326 k-points) on 16 vCPUs (AMD EPYC), summing to 61 s.", "BoltzTraP2, band interpolation and Boltzmann transport, 3 runs (7 atoms, 4 bands): from 11 s (205 irreducible k-points) to 18 s (1,326 irreducible k-points) on 4 vCPUs (AMD EPYC), summing to 40 s.", "Together these used 19 vCPU-minutes."]}}